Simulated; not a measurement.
{"formula": "Ca2ZnO3", "space_group": "Immm", "property": "elastic stiffness", "method": {"name": "r²SCAN, from the stresses under strains of about 1% with the atoms relaxed, at 0 K", "program": "dft", "known_error": "In our tests of r²SCAN on semiconductors and insulators without moments, the bulk modulus was typically 6% from the measured one (167 crystals), and the shear modulus 4%, mostly too high (57)."}, "notes": ["The constants are the independent ones, in Voigt's notation, with x along a and y in the plane of a and b.", "The first three moduli are a polycrystal's, as Hill's means of Reuss's and Voigt's bounds, and they give the sound speeds and the Debye temperature. The hydrostatic bulk modulus is a single crystal's, in the limit of zero pressure. The minimum conductivity is Cahill's estimate of what vibrations alone would carry in the same solid fully disordered, at high temperature, and isn't the crystal's.", "An elastically stable crystal can still have unstable vibrations.", "The remaining notes are on the crystal's structure and ground state.", "The gap in r²SCAN is typically 20 to 30% too narrow, by our tests."], "caution": "Some of these results are doubtful; see the notes after them.", "values": {"bulk_modulus_GPa": 132, "shear_modulus_GPa": 39.8, "young_modulus_GPa": 108, "poisson_ratio": 0.36, "elastically_stable": true, "elastic_constants_GPa": {"C11": 257, "C12": 78.7, "C13": 79.1, "C22": 221, "C23": 76.4, "C33": 245, "C44": 71.3, "C55": 3.9, "C66": 77.8}, "density_g_per_cm3": 4.33, "hydrostatic_bulk_modulus_GPa": 132, "bulk_modulus_bounds_GPa": [132, 132], "shear_modulus_bounds_GPa": [16.4, 63.2], "universal_anisotropy_index": 14, "bulk_over_shear_modulus": 3.32, "young_moduli_along_x_y_z_GPa": [217, 185, 207], "linear_compressibilities_along_x_y_z_per_TPa": [2.25, 2.87, 2.46], "longitudinal_sound_speed_km_per_s": 6.54, "transverse_sound_speed_km_per_s": 3.03, "mean_sound_speed_km_per_s": 3.41, "debye_temperature_K": 439, "minimum_lattice_thermal_conductivity_W_per_m_K": 1.3}, "structure": {"cell": {"a": 3.251, "b": 4.703, "c": 9.702}, "sites": [["Ca", "4i", 0, 0, 0.3353], ["Zn", "2a", 0, 0, 0], ["O", "2d", 0.5, 0, 0.5], ["O", "4j", 0.5, 0, 0.1529]], "relaxed_in": "r²SCAN", "starting_structure": "a calculated one from the Alexandria database"}, "ground_state": {"method": "r²SCAN", "program": "dft", "energy_above_hull_meV_per_atom": 90, "magnetic_order": "none"}, "notes_on_the_results": {"notes": ["The crystal is so anisotropic that its polycrystal's shear modulus, and what follows from that, is only a rough guide.", "The remaining notes are on the crystal's structure and ground state.", "The crystal's relaxation began in space group C2/m with 6 atoms in the primitive cell, and ended within 0.03 Å of the higher symmetry of space group Immm."]}, "run_times": {"this_property": ["r²SCAN relaxation in a fixed cell for the elastic constants, 5 runs (6 atoms, 243 k-points): from 7 s (1 step) to 15 s (4 steps) on 4 vCPUs (AMD EPYC), summing to 58 s.", "r²SCAN relaxation in a fixed cell for the elastic constants, 4 runs (6 atoms, 243 k-points): from 7 s (3 steps) to 9 s (5 steps) on 16 vCPUs (AMD EPYC), summing to 33 s.", "Together these used 13 vCPU-minutes."]}}